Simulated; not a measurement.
{"formula": "Fe2NiPt5", "space_group": "Pbam", "property": "relaxed structure and formation energy", "method": {"name": "r²SCAN", "program": "our DFT code", "known_error": "On magnetic metals in our tests, it missed measured formation enthalpies by 0.08 eV per atom and volumes by 2% on average. Its competing phases and elements may have used any of our builds. Put on one zero, their energies agreed within 0.13 meV per atom in nine of ten, but about one magnetic run in fifty ended in another state."}, "notes": ["A learned potential took the relaxation's first steps, and DFT finished it. No distortion of lower symmetry was looked for, except any that an order of spins or orbitals brings, so the crystal may be unstable against one.", "The values with spin–orbit coupling rest on a further run, with no atom moved and the spins started along c. All the others leave it out. In our tests on six compounds, our DFT code and VASP differed by 0.01 eV per atom on average in the coupling's effect on the formation energy.", "The hull is built from a list of measured and predicted phases of these elements, in the same method. Most of those were relaxed by a learned potential and then loosely by DFT, which in a few left the potential's cell as it was.", "In our tests the cohesive energies of 22 transition metals missed by 0.4 eV per atom on average, and a compound carries its elements' errors in proportion.", "The states at the Fermi level are averaged over about 0.1 eV.", "A label such as Pt1 counts that element's sites, in the structure's order.", "The formation energy is relative to ferromagnetic bcc Fe, ferromagnetic fcc Ni and fcc Pt.", "Our list of phases has no other structure of this formula, so none was compared.", "r²SCAN puts the magnetic metals Cr, Fe and Co too low in energy beside many of their compounds, so one that has been made can seem unstable, most of all where that element is among its competing phases. In our tests, the formation energies of CoSb, Co₂P, Zr₂Co, HfCo₂, FeGe, FeSi and Cr₃Si lay about 0.1 to 0.2 eV per atom above measured ones, but those of Pt's alloys with Cr or Fe (CrPt₃, FePt, FePt₃ and Fe₃Pt) lay about as far below.", "r²SCAN can give a metal moments that are too large, or that the real one lacks, and can choose the wrong order."], "structure": {"cell": {"a": 5.419, "b": 10.802, "c": 3.866}, "sites": [["Fe", "4g", 0.2428, 0.3755, 0], ["Ni", "2b", 0, 0, 0.5], ["Pt", "2d", 0, 0.5, 0.5], ["Pt", "4g", 0.2325, 0.1179, 0], ["Pt", "4h", 0.0183, 0.7553, 0.5]], "relaxed_in": "r²SCAN", "before_relaxation": {"source": "a calculated one from the Alexandria database", "space_group": "Pbam", "cell": {"a": 5.466, "b": 10.903, "c": 3.877}, "sites": [["Fe", "4g", 0.246, 0.3762, 0], ["Ni", "2b", 0, 0, 0.5], ["Pt", "2d", 0, 0.5, 0.5], ["Pt", "4g", 0.2346, 0.1186, 0], ["Pt", "4h", 0.0145, 0.7543, 0.5]]}}, "values": {"formation_energy_eV_per_atom": -0.294, "energy_above_hull_meV_per_atom": 7, "cohesive_energy_eV_per_atom": 5.59, "band_gap_eV": 0.0, "states_at_fermi_level_per_eV_per_atom": 0.58, "unenhanced_sommerfeld_coefficient_mJ_per_K2_per_mol_of_atoms": 1.37, "density_g_per_cm3": 16.82, "volume_Å3_per_atom": 14.14, "magnetic_order": "ferromagnetic", "kind_of_order_is_decided_in_this_method": true, "net_moment_μB_per_formula_unit": 10.0, "formation_energy_with_spin_orbit_eV_per_atom": -0.278, "band_gap_with_spin_orbit_eV": 0.0, "states_at_fermi_level_with_spin_orbit_per_eV_per_atom": 0.57, "dimensions_of_bonding": 3, "is_polar": false, "nearest_neighbours_Å": {"Fe–Pt": 2.62, "Ni–Pt": 2.64}, "neighbours": {"Fe": "10 Pt at 2.62 to 2.78 Å and 2 Ni at 2.74 Å [cuboctahedron]", "Ni": "8 Pt (4 at 2.64, 2 at 2.65 and 2 at 2.71 Å) and 4 Fe at 2.74 Å [cuboctahedron]", "Pt1": "4 Fe at 2.70 Å, 2 Ni at 2.71 Å and 6 Pt (4 at 2.73 and 2 at 2.76 Å) [cuboctahedron]", "Pt2": "4 Fe at 2.62 to 2.78 Å, 2 Ni at 2.64 Å and 6 Pt (4 at 2.73 and 2 at 2.79 Å) [cuboctahedron]", "Pt3": "1 Ni at 2.65 Å, 4 Fe (2 at 2.66 and 2 at 2.78 Å) and 7 Pt at 2.71 to 2.79 Å [cuboctahedron]"}, "shortest_distances_of_other_pairs_Å": {"Fe–Fe": 3.76, "Ni–Ni": 3.87}, "lowest_mixture_of_other_formulas": [{"formula": "FePt3", "space_group": "Pm-3m", "share_of_atoms": 0.5, "formation_energy_eV_per_atom": -0.297, "structure_is_from": "the Materials Project"}, {"formula": "FeNiPt2", "space_group": "P4/mmm", "share_of_atoms": 0.5, "formation_energy_eV_per_atom": -0.305, "structure_is_from": "the Materials Project"}], "energy_above_that_mixture_meV_per_atom": 7}, "notes_on_the_results": {"notes": ["The relaxed crystal is itself among the listed phases, one from Alexandria."]}, "run_times": {"relaxation_and_ground_state": ["The learned potential PET-OMat, first guess at the structure, which DFT may not use (16 atoms): 7 s on 4 vCPUs (Intel Xeon).", "Our DFT code, r²SCAN single point, 2 runs (16 atoms): 18 s (210 k-points, light settings) and 23 s (48 k-points, spin-polarised) on 4 vCPUs (AMD EPYC).", "Our DFT code, r²SCAN single point, 22 runs (spin-polarised): from 18 s (16 atoms, 210 k-points, light settings) to 2.2 min (32 atoms, 224 k-points) on 16 vCPUs (AMD EPYC), summing to 18 min.", "Our DFT code, r²SCAN relaxation, 4 runs (spin-polarised): from 28 s (16 atoms, 180 k-points, 4 steps) to 1.8 min (32 atoms, 90 k-points, 5 steps) on 16 vCPUs, summing to 4.1 min.", "Our DFT code, r²SCAN single point with band energies (16 atoms, 420 k-points, bands at 195 k-points, spin-polarised): 63 s on 16 vCPUs (AMD EPYC).", "Our DFT code, r²SCAN single point with density of states (16 atoms, 108 k-points, 864-point k-mesh for the density of states, spin-polarised): 39 s on 16 vCPUs (AMD EPYC).", "Our DFT code, r²SCAN+SOC single point with density of states (16 atoms, 108 k-points, 864-point k-mesh for the density of states): 1.9 min on 16 vCPUs (AMD EPYC).", "Together these used 6.9 vCPU-hours."]}}